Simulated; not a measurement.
{"formula": "BaS2O7", "space_group": "P-1", "property": "point defect", "of": {"defect": "Sr on Ba's site", "site": ["Ba", "1h", 0.5, 0.5, 0.5]}, "method": {"name": "r²SCAN supercell at one k-point, searched from several starting structures in PBEsol, corrected for its size, and set against HSE06's band edges", "program": "VASP 6.6.1, with our DFT code for the band edges and the permittivity, and pydefect 0.10.1 for the correction"}, "notes": ["An electron that might trap itself beside it wasn't sought. Only the nearest neighbours are listed, so longer bonds may be left out.", "The remaining notes are on the crystal's structure and ground state.", "The gap in r²SCAN is typically 20 to 30% too narrow, by our tests."], "caution": "Some of these results are doubtful; see the notes after them.", "values": {"stable_charges": null, "transition_levels": null, "formation_energy_with_fermi_level_at_valence_band_top_eV": null, "formation_energy_with_fermi_level_in_mid_gap_eV": null}, "structure": {"cell": {"a": 5.202, "b": 8.038, "c": 10.257, "alpha": 99.65, "beta": 103.44, "gamma": 108.95}, "sites": [["Ba", "1a", 0, 0, 0], ["Ba", "1h", 0.5, 0.5, 0.5], ["S", "2i", -0.007, 0.6942, 0.2783], ["S", "2i", 0.1703, 0.6917, 0.7803], ["O", "2i", 0.0018, 0.8039, 0.18], ["O", "2i", 0.195, 0.2939, 0.6408], ["O", "2i", -0.1075, 0.7036, 0.7744], ["O", "2i", 0.1736, 0.5161, 0.8345], ["O", "2i", 0.2658, 0.6976, 0.3536], ["O", "2i", 0.2116, 0.6646, 0.6448], ["O", "2i", 0.3993, 0.8399, 0.8903]], "relaxed_in": "r²SCAN", "starting_structure": "a guess, made by putting other elements into another crystal's structure, and relaxing or resizing it with learned potentials"}, "ground_state": {"method": "r²SCAN", "program": "our DFT code", "energy_above_hull_meV_per_atom": 14, "magnetic_order": "none"}, "notes_on_the_results": {"notes": ["Charges from +2 to −2 were calculated, in a supercell of 60 atoms whose images lie 10.8 Å apart. There, at one mean-value k-point, away from Γ, VASP relaxed 16 defect structures with PBEsol, and then, with r²SCAN, the best at each charge that the defect held. A relaxation stops, often at its first step in the second functional, once it is predicted to gain under 4 meV more in the first or 8 meV in the second, and that gain is counted. One that runs out of steps may have up to 50 meV left. The size correction (after Kumagai and Oba) uses a static permittivity of 4.4 to 7.7 by axis. Of two sites it is on the one that is lowest at a charge of 0, by 0.07 eV in PBEsol. Its other charges were started only there, and on another site its levels may differ.", "The band edges are HSE06's, by our DFT code, 7.0 eV apart. Aligned by the mean electrostatic potential, HSE06's valence-band top lies 0.87 eV below r²SCAN's, and its conduction-band bottom 0.26 eV above r²SCAN's, whose gap is 5.89 eV with the supercell's settings. Unless it is said below, a deep level stays put while those edges move, so its depth changes by that edge's shift.", "The defect's levels aren't settled, since at a charge of +2, −1 and −2 the whole cell rearranged. Started from the same rearrangement, the perfect supercell gains nothing that matters in PBEsol, so the rearrangement is the defect's own, and reaches too far for this cell.", "The study goes on without counting those runs of the defect, so none of the numbers below is settled. That leaves no calculated state at a charge of +2, −1 and −2, though one there may be stable. It may lie far lower, so any formation energy below may be far too high, and any charge beyond those that were calculated is a guess. As the Fermi level rises through the gap, the defect's charge goes from +1 to 0. (+1/0) lies 1.46 eV above the valence-band top and 5.56 eV below the conduction-band bottom: its hole traps itself on a pair of O that were 2.42 Å apart. That comes from the closed shell's own orbital, counted from the band edge, which avoids the self-interaction that spreads such a carrier. This level moves with that edge, so HSE06's shift is no part of its depth. This study doesn't try the perfect crystal, which may trap a hole as deeply by itself.", "At a charge of 0, it has 8 O at 2.59 to 2.75 Å, where Ba had 8 O at 2.73 to 2.90 Å. At a charge of +1 the defect has the trapped hole. It is shared by two O, which close from 2.42 to 2.22 Å and hold 46% of its orbital each.", "Formation energy, not settled: 0.08 eV with the Fermi level in mid-gap (−1.38 eV at the valence-band top and 0.08 eV at the conduction-band bottom), under the conditions of growth that favour the defect most, with chemical potentials, counted from the elements at 0 K, of −8.85 eV for Sr and −8.86 eV for Ba, in equilibrium with solid BaS₄O₁₃ from the Materials Project, solid BaSO₄ from the Materials Project and solid SrS₃O₁₀ (structure by analogy). Where the energy is below zero, the defect would form until it had moved the Fermi level. These energies put the crystal 14 meV per atom above its competing phases of other formulas, which is within the functional's error, so it is taken as level with them, which narrows the chemical potentials' range or fixes them.", "At a charge of +1 the defect can capture an electron from the conduction-band bottom, which frees 5.56 eV. Its luminescence isn't settled, since its levels aren't, so these numbers are only for information. The atoms then move, by 7.0 amu^½ Å in mass-weighted distance, and give 1.89 eV to phonons, so the emission peaks at 3.67 eV. Of that relaxation, 0.50 eV is the correction for the cell's size, mostly for the ions' polarisation beyond it. The motion and its forces are only those within the cell. By the forces that set off that motion, the phonons' mean energy is 75 meV, and so the Huang–Rhys factor is 25. That makes the band 0.89 eV wide at half its height in the cold, and 0.94 eV at 300 K. The two states' parabolas cross 1.8 eV up, which is the classical barrier to capture without light. Any error in HSE06's gap passes into these energies.", "At a charge of +2, −1 and −2 at least one starting structure didn't settle, or rearranged the whole cell, and is left out.", "These further numbers aren't settled. States at a charge of +2, −1 and −2 aren't counted, since the whole cell rearranged. If they are counted, then by r²SCAN's own states, at +2, +1, 0, −1 and −2, without the trapped one, (0/−2) lies 3.16 eV below the conduction-band bottom, the uncounted state at a charge of +2 misses being stable by 0.82 eV and the uncounted state at a charge of −1 misses being stable by 0.77 eV.", "The remaining notes are on the crystal's structure and ground state.", "The crystal's relaxation moved far from the starting structure."], "on_the_method": {"known_error": "This sort of defect wasn't checked systematically, but donors' levels deeper than 0.1 eV were 0.4 eV from measured ones on average, and anion vacancies' 0.6 eV; formation energies were 0.5 eV off for Schottky and Frenkel pairs, nearly all in halides, and a like calculation of neutral oxygen vacancies was 0.8 eV off."}}, "run_times": {"this_property": ["Our DFT code, r²SCAN single point (20 atoms, 30 k-points): 9 s on 4 vCPUs (AMD EPYC).", "Our DFT code, HSE06 single point with band energies (20 atoms, 18 k-points, bands at 3 k-points): 2.8 min on 16 vCPUs (Intel Xeon).", "Our DFT code, r²SCAN single point with band energies (20 atoms, 64 k-points, bands at 4 k-points): 19 s on 16 vCPUs (Intel Xeon).", "Our DFT code, r²SCAN DFPT Γ-point phonons, permittivity and Born charges with their ground state (20 atoms, 30 k-points, further k-points of its own for the field's response): 65 s on 16 vCPUs (AMD EPYC).", "pydefect, finite-size charge corrections, 22 runs: 2 to 3 s each on 4 vCPUs, summing to 54 s.", "Its runs, timed or not, include those on the perfect crystal, and any on an element, but not those behind its hull of competing phases."]}}